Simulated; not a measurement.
{"formula": "Ti3Cu4", "space_group": "I4/mmm", "property": "shifts of the vibrations at Γ with pressure", "method": {"name": "harmonic modes at Γ, from force constants by displacements in r²SCAN, in cells with 2% less and more volume, with the shape and atoms relaxed, in the same magnetic order", "program": "The DFT code, with our own scripts for the modes and their slopes", "known_error": "In our only test on a metal, Sb, the slope was nearly twice the measured one, while in 14 insulators without moments, half of 62 measured slopes, all under 10 cm⁻¹ per GPa, were met within 0.4."}, "notes": ["A Grüneisen parameter is −d ln ν/d ln V, and a slope is that times the frequency over the bulk modulus, both at zero pressure and 0 K.", "In our tests, two codes' Grüneisen parameters differed by up to 0.15 for lines above 170 cm⁻¹, and mostly by up to 0.4 for those from 90 to 150, and none under 90 was compared. For a line near 90 cm⁻¹ that pressure softens fast, they were −5.9 and −4.4.", "The k-points can move a metal's low modes far: in our tests a denser mesh raised one by half in one metal, and made a large imaginary one real in another.", "Wavevectors q are in the reciprocal axes of the conventional cell.", "The remaining notes are on the crystal's structure and ground state.", "r²SCAN can give a metal moments that are too large, or that the real one lacks, and can choose the wrong order."], "caution": "Some of these results are doubtful; see the notes after them.", "values": {"highest_mode_slope_cm-1_per_GPa": 3.2, "highest_mode_gruneisen_parameter": 1.46, "least_gruneisen_parameter_of_modes_from_50_cm-1": 1.2, "modes": [{"frequency_cm-1": 117, "symmetry": "Eg", "allowed_in": "Raman", "gruneisen_parameter": 1.2, "slope_cm-1_per_GPa": 0.9, "kinetic_energy_and_motion": "Cu 96%"}, {"frequency_cm-1": 121, "symmetry": "Eu", "allowed_in": "infrared", "gruneisen_parameter": 1.5, "slope_cm-1_per_GPa": 1.2, "kinetic_energy_and_motion": "Ti 64%, Cu 36%"}, {"frequency_cm-1": 146, "symmetry": "A1g", "allowed_in": "Raman", "gruneisen_parameter": 1.8, "slope_cm-1_per_GPa": 1.8, "kinetic_energy_and_motion": "Cu 96%"}, {"frequency_cm-1": 180, "symmetry": "A2u", "allowed_in": "infrared", "gruneisen_parameter": 1.89, "slope_cm-1_per_GPa": 2.3, "kinetic_energy_and_motion": "Cu 71%, Ti 29%"}, {"frequency_cm-1": 190, "symmetry": "Eg", "allowed_in": "Raman", "gruneisen_parameter": 1.89, "slope_cm-1_per_GPa": 2.4, "kinetic_energy_and_motion": "Cu 95%"}, {"frequency_cm-1": 198, "symmetry": "A1g", "allowed_in": "Raman", "gruneisen_parameter": 1.9, "slope_cm-1_per_GPa": 2.5, "kinetic_energy_and_motion": "Cu 100%"}, {"frequency_cm-1": 204, "symmetry": "Eu", "allowed_in": "infrared", "gruneisen_parameter": 1.65, "slope_cm-1_per_GPa": 2.3, "kinetic_energy_and_motion": "Cu 59%, Ti 41%"}, {"frequency_cm-1": 213, "symmetry": "A2u", "allowed_in": "infrared", "gruneisen_parameter": 1.82, "slope_cm-1_per_GPa": 2.6, "kinetic_energy_and_motion": "Ti 54%, Cu 46%"}, {"frequency_cm-1": 234, "symmetry": "Eu", "allowed_in": "infrared", "gruneisen_parameter": 1.78, "slope_cm-1_per_GPa": 2.8, "kinetic_energy_and_motion": "Ti 59%, Cu 41%"}, {"frequency_cm-1": 269, "symmetry": "Eg", "allowed_in": "Raman", "gruneisen_parameter": 1.5, "slope_cm-1_per_GPa": 2.7, "kinetic_energy_and_motion": "Ti 91%"}, {"frequency_cm-1": 275, "symmetry": "A2u", "allowed_in": "infrared", "gruneisen_parameter": 1.64, "slope_cm-1_per_GPa": 3.0, "kinetic_energy_and_motion": "Ti 81%, Cu 19%"}, {"frequency_cm-1": 320, "symmetry": "A1g", "allowed_in": "Raman", "gruneisen_parameter": 1.46, "slope_cm-1_per_GPa": 3.2, "kinetic_energy_and_motion": "Ti 95%"}], "bulk_modulus_GPa": 148, "percent_change_of_axes_for_1_percent_of_volume": {"a": 0.34, "c": 0.33}}, "structure": {"cell": {"a": 3.113, "c": 19.795}, "sites": [["Ti", "2a", 0, 0, 0], ["Ti", "4e", 0, 0, 0.293], ["Cu", "4e", 0, 0, 0.1342], ["Cu", "4e", 0, 0, 0.4295]], "relaxed_in": "r²SCAN", "starting_structure": "a measured one from the Crystallography Open Database"}, "ground_state": {"method": "r²SCAN", "program": "dft", "energy_above_hull_meV_per_atom": 0, "magnetic_order": "antiferromagnetic", "kind_of_order_is_decided_in_this_method": false}, "notes_on_the_results": {"notes": ["If it's really a metal, free electrons largely hide the infrared lines.", "Its harmonic spectrum, by frozen waves, leaves it unsettled whether any mode is imaginary. The lowest came out at 9i cm⁻¹ at q = (1/2, 1/2, 0).", "The remaining notes are on the crystal's structure and ground state.", "The magnetic order is undecided, since the lowest states are too close to rank with confidence."]}, "run_times": {"this_property": ["r²SCAN relaxation in a fixed cell, 5 runs (14 atoms, 484 k-points, spin-polarised): from 15 s (1 step) to 26 s (3 steps) on 16 vCPUs (AMD EPYC), summing to 1.7 min.", "r²SCAN finite-difference Γ-point phonons with their ground state, 3 runs (14 atoms, 484 k-points, spin-polarised): 15 to 17 min each on 16 vCPUs (AMD EPYC), summing to 47 min.", "Together these used 13 vCPU-hours."]}}